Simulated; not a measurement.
{"formula": "Hf2ZnAl3", "space_group": "P6_3/mmc", "property": "relaxed structure and formation energy", "method": {"name": "r²SCAN", "program": "our DFT code", "known_error": "On alloys and other crystals with few anions or none in our tests, it missed measured formation enthalpies by 0.05 eV per atom and volumes by 1.5% on average. Its competing phases and elements may have used any of our builds. Put on one zero, their energies agreed within 0.13 meV per atom in nine of ten, but about one magnetic run in fifty ended in another state."}, "notes": ["A learned potential took the relaxation's first steps, and DFT finished it. No distortion of lower symmetry was looked for, except any that an order of spins or orbitals brings, so the crystal may be unstable against one.", "The values with spin–orbit coupling rest on a further run, with no atom moved. All the others leave it out.", "The hull is built from a list of measured and predicted phases of these elements, in the same method. Most of those were relaxed by a learned potential and then loosely by DFT, which in a few left the potential's cell as it was.", "In our tests the cohesive energies of 22 transition metals missed by 0.4 eV per atom on average, and a compound carries its elements' errors in proportion.", "The states at the Fermi level are averaged over about 0.1 eV.", "The formation energy is relative to hcp Hf, hcp Zn and fcc Al."], "structure": {"cell": {"a": 5.248, "c": 8.457}, "sites": [["Hf", "4f", "1/3", "2/3", 0.0683], ["Zn", "2a", 0, 0, 0], ["Al", "6h", 0.8295, 0.659, 0.25]], "relaxed_in": "r²SCAN", "before_relaxation": {"source": "a calculated one from the Alexandria database", "space_group": "P6_3/mmc", "cell": {"a": 5.277, "c": 8.507}, "sites": [["Hf", "4f", "1/3", "2/3", 0.0689], ["Zn", "2a", 0, 0, 0], ["Al", "6h", 0.8293, 0.6586, 0.25]]}}, "values": {"formation_energy_eV_per_atom": -0.48, "energy_above_hull_meV_per_atom": 20, "cohesive_energy_eV_per_atom": 4.64, "band_gap_eV": 0.0, "states_at_fermi_level_per_eV_per_atom": 0.45, "unenhanced_sommerfeld_coefficient_mJ_per_K2_per_mol_of_atoms": 1.06, "density_g_per_cm3": 8.29, "volume_Å3_per_atom": 16.81, "magnetic_order": "none", "formation_energy_with_spin_orbit_eV_per_atom": -0.481, "band_gap_with_spin_orbit_eV": 0.0, "states_at_fermi_level_with_spin_orbit_per_eV_per_atom": 0.45, "dimensions_of_bonding": 3, "is_polar": false, "nearest_neighbours_Å": {"Al–Al": 2.56, "Zn–Al": 2.62, "Hf–Al": 3.04}, "neighbours": {"Hf": "9 Al (6 at 3.04 and 3 at 3.07 Å), 4 Hf (1 at 3.07 and 3 at 3.24 Å) and 3 Zn at 3.08 Å", "Zn": "6 Al at 2.62 Å and 6 Hf at 3.08 Å [icosahedron]", "Al": "4 Al (2 at 2.56 and 2 at 2.68 Å), 2 Zn at 2.62 Å and 6 Hf (4 at 3.04 and 2 at 3.07 Å) [icosahedron]"}, "lowest_mixture_of_other_formulas": [{"formula": "HfAl2", "space_group": "P6_3/mmc", "share_of_atoms": 0.5, "formation_energy_eV_per_atom": -0.512, "structure_is_from": "the Materials Project"}, {"formula": "HfZnAl", "space_group": "Imma", "share_of_atoms": 0.5, "formation_energy_eV_per_atom": -0.435, "structure_is_from": "the Materials Project"}], "energy_above_that_mixture_meV_per_atom": -6}, "repeats": [{"of": "relaxation and ground state", "report": ["VASP relaxed Hf₂ZnAl₃ again in r²SCAN, from our DFT code's structure but with its own starting spins, with VASP's own PAW files and energies of the elements. Our DFT code's values are in brackets.", "It has space group P6_3/mmc, with a = 5.245 Å (5.248 Å), c = 8.444 Å (8.457 Å), and no atom shifted by more than 0.002 Å within the cell.", "Formation energy: −0.485 eV per atom (−0.480).", "Volume: 16.76 Å³ per atom (16.81).", "Gap: 0.00 eV (0.00)."], "run_times": {"this_calculation": ["The learned potential PET-OMat, finite-difference Hessian to precondition DFT's relaxation (12 atoms): 12 s on 4 vCPUs (AMD EPYC)."]}}], "notes_on_the_results": {"notes": ["The crystal lies 20 meV per atom above another structure of this formula, one from the Materials Project in space group R-3m. That structure has a formation energy of −0.500 eV per atom and 16.8 Å³ per atom, and is listed with 6 atoms in its primitive cell. On its own mesh of k-points, that structure's gap is zero in r²SCAN.", "No lower state came from starting with parallel or opposed spins. The first, coarse run had moments, which died in the relaxation."]}, "run_times": {"relaxation_and_ground_state": ["The learned potential PET-MAD, first guess at the structure, which DFT may not use (12 atoms): 13 s on 4 vCPUs (AMD EPYC).", "Our DFT code, r²SCAN single point, 10 runs (12 atoms): from 8 s (245 k-points, light settings) to 24 s (245 k-points, spin-polarised, light settings) on 4 vCPUs (AMD EPYC), summing to 2.9 min.", "Our DFT code, r²SCAN single point, 2 runs (24 atoms, 120 k-points, spin-polarised, light settings): 15 s each on 16 vCPUs (AMD EPYC).", "Our DFT code, r²SCAN relaxation, 3 runs (12 atoms): from 9 s (600 k-points, 4 steps) to 24 s (245 k-points, spin-polarised, 5 steps) on 16 vCPUs (AMD EPYC), summing to 50 s.", "Our DFT code, r²SCAN single point with band energies (12 atoms, 320 k-points, bands at 125 k-points): 10 s on 16 vCPUs (AMD EPYC).", "Our DFT code, r²SCAN single point with density of states (12 atoms, 144 k-points, 1,152-point k-mesh for the density of states): 22 s on 4 vCPUs (AMD EPYC).", "Our DFT code, r²SCAN+SOC single point with density of states (12 atoms, 144 k-points, 1,152-point k-mesh for the density of states): 14 s on 16 vCPUs (AMD EPYC).", "Together these used 42 vCPU-minutes."]}}